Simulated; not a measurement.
{"material": "Sc₃In on AlN(10-10)", "family": "contacts to nitride semiconductors", "design": {"semiconductor": "AlN", "face": "(10-10)", "contact": "Sc3In"}, "name": "Sc₃In on AlN(10-10)", "semiconductor": "AlN", "semiconductor_face": "(10-10)", "contact": "Sc3In", "contact_structure": "relaxed from COD 2310365", "contact_space_group": "P6_3/mmc", "spin": "none, so any magnetic order is left out", "terminating_element": null, "segregated_element": null, "method": "Periodic cells of alternating semiconductor and contact, each with two interfaces and its own orientation of the contact, which takes the strain. The learned potential PET-MAD chose each cell's endings and arrangement. Our DFT code then relaxed all but the semiconductor's middle in r²SCAN (PAW, 480 eV). A barrier joins r²SCAN's Fermi level to the bulk's HSE06 band edges through the electrostatic potential in that middle, with spin–orbit coupling in the valence edge. It and the interface energy are means of the cell's two interfaces. The interface energy is against the bulk semiconductor and the strained contact, whose strain energy is the learned potential's, at the chemical potentials given, which are in the middle of any range that is left free, and against the pure element for any added atoms. That with no reservoir has each cell at the potentials that favour it least, of those that the two crystals allow. A relaxation has settled once its forces are under 0.12 eV/Å and the next step promises under 0.03 eV, or once they are under 0.35 eV/Å and two steps have gained under 0.03 eV.", "check_against_measurements": {"summary": "This method failed its comparison with measurements on such contacts. Against published electron barriers of 13 contacts on GaN and AlN, it was 1.16 eV off (root mean square), though studies of n-type and p-type layers differ by more than that among themselves. Within one study, the difference between two contacts was 1.00 eV off, which is worse than the 0.42 eV of predicting none. AlGaN₂, BN, most compounds and interface energies are unchecked. That comparison came before the search was made to favour stoichiometric faces, and a rerun of most of its cases was still worse than predicting none. The calculated gaps of GaN and AlN are 3.15 and 5.61 eV, against a measured 3.43 (Liu et al., MRS Proceedings) and 6.02 (Physical Review B 82, 075208, 2010). So these values are this method's, and aren't known to be a real contact's.", "properties": {}}, "notes": ["with one cell, the barrier is that of the arrangement found, and another search could give a different one", "every interface is clean and at 0 K; the search lets the outer 3 to 4 Å of each crystal mix, which for a reactive metal can take up most or all of the contact, as that may be only 11 Å thick", "the search is short and can miss the lowest arrangement, and the barriers have no image lowering or band bending", "the k-mesh is shifted to leave out the zone's centre, so states at a band's very edge aren't sampled; a negative barrier means that the Fermi level lies in the band, and its size is rough", "VASP supplied the band edges' small steps from the k-mesh to the true extrema, and the spin–orbit shift", "in choosing the cells, any more or less N than a stoichiometric face has was priced at whichever end of the semiconductor's range of chemical potentials favours it least"], "electron_barrier_eV": 2.55, "hole_barrier_eV": 3.05, "hse06_band_gap_eV": 5.61, "interface_energy_J_per_m2": 0.41, "interface_energy_with_no_reservoir_J_per_m2": 0.84, "values_are": "means over the cells", "cells_without_a_result": 0, "barrier_standard_error_eV": 0.27, "barrier_standard_error_is": "from the 0.27 eV by which such a contact's cells usually scatter", "chemical_potentials_against_the_elements_eV": {"Al": -1.63, "N": -1.63, "Sc": -0.24, "In": -0.73}, "cells": [{"contact_face": "(10-10)", "contact_strains_percent": [-3.5, -3.9], "area_angstrom2": 30.9, "formula": "Al38In6N39Sc18", "electron_barrier_eV": 2.55, "hole_barrier_eV": 3.05, "interface_energy_J_per_m2": 0.41, "rough_electron_barriers_at_the_semiconductors_upper_and_lower_faces_from_the_field_in_its_middle_eV": [2.39, 2.72], "k_mesh": [6, 4, 1], "largest_force_eV_per_angstrom": 0.028, "relaxation_settled": true, "thickest_mixed_layer_angstrom": 0.0, "contact_atoms": 24, "contact_atoms_over_3.6_angstrom_from_the_semiconductors": 16, "structure_from_the_learned_potential": {"lattice_angstrom": [[0.0, 4.974, 0.0], [-6.212, 0.0, 0.0], [2.337, 2.418, 43.429]], "species": ["In", "Sc", "Sc", "In", "Sc", "Sc", "Al", "Al", "N", "N", "N", "N", "Al", "Al", "Al", "N", "N", "Al", "N", "N", "Al", "Al", "Al", "N", "Al", "N", "Al", "N", "Al", "N", "Al", "N", "Al", "N", "Al", "N", "Al", "N", "Al", "N", "Al", "N", "Al", "N", "Al", "N", "Al", "N", "Al", "N", "Al", "N", "Al", "N", "Al", "N", "Al", "N", "Al", "N", "Al", "N", "Al", "Al", "N", "N", "Al", "Al", "N", "N", "Al", "Al", "N", "N", "Al", "Al", "N", "N", "Al", "N", "N", "Al", "N", "Sc", "Sc", "In", "Sc", "Sc", "In", "Sc", "Sc", "Sc", "Sc", "In", "Sc", "Sc", "In", "Sc", "Sc", "Sc", "Sc"], "cartesian_positions_angstrom": [[-1.62, 2.757, -16.138], [-4.728, 2.764, -16.026], [-1.619, 0.265, -14.348], [-4.727, 0.271, -14.205], [-0.072, 2.764, -13.213], [-3.156, 2.763, -13.206], [-3.08, 4.99, -11.222], [-0.027, 4.988, -11.22], [-6.21, 3.093, -11.193], [-3.112, 3.093, -11.188], [-4.66, 0.601, -10.372], [-1.554, 0.611, -10.311], [-4.662, 2.496, -10.3], [-1.556, 2.503, -10.294], [-4.66, 4.978, -8.518], [-4.66, 3.082, -8.529], [-1.554, 3.084, -8.521], [-1.554, 4.976, -8.491], [-3.112, 0.599, -7.634], [-6.209, 0.599, -7.634], [-3.108, 2.497, -7.612], [-6.211, 2.497, -7.612], [0.002, 0.013, -5.82], [0.0, 3.088, -5.836], [-3.108, 0.013, -5.82], [-3.106, 3.089, -5.836], [-1.553, 2.501, -4.931], [-1.553, 0.602, -4.931], [-4.659, 2.501, -4.931], [-4.659, 0.602, -4.931], [-4.659, 0.014, -3.138], [-4.659, 3.089, -3.138], [-1.553, 0.014, -3.138], [-1.553, 3.089, -3.138], [0.0, 2.501, -2.242], [0.0, 0.602, -2.242], [-3.106, 2.501, -2.242], [-3.106, 0.602, -2.242], [-3.106, 0.014, -0.448], [-3.106, 3.089, -0.448], [0.0, 0.014, -0.448], [0.0, 3.089, -0.448], [-4.659, 2.501, 0.448], [-4.659, 0.602, 0.448], [-1.553, 2.501, 0.448], [-1.553, 0.602, 0.448], [-1.553, 0.014, 2.242], [-1.553, 3.089, 2.242], [-4.659, 0.014, 2.242], [-4.659, 3.089, 2.242], [-3.106, 2.501, 3.138], [-3.106, 0.602, 3.138], [0.0, 2.501, 3.138], [0.0, 0.602, 3.138], [0.0, 0.014, 4.931], [0.0, 3.089, 4.931], [-3.106, 0.014, 4.931], [-3.106, 3.089, 4.931], [-1.553, 2.5, 5.821], [-1.553, 0.602, 5.839], [-4.659, 2.5, 5.82], [-4.659, 0.602, 5.836], [-4.658, 4.984, 7.617], [-1.55, 4.984, 7.621], [-4.659, 3.086, 7.624], [-1.552, 3.086, 7.625], [-6.212, 2.497, 8.504], [-3.106, 2.497, 8.503], [-3.107, 0.6, 8.533], [-6.207, 0.6, 8.536], [-3.109, 4.975, 10.303], [-6.199, 4.977, 10.311], [-0.002, 3.084, 10.313], [-3.109, 3.083, 10.312], [-4.664, 2.499, 11.19], [-1.555, 2.498, 11.19], [-1.547, 0.602, 11.217], [-4.652, 0.602, 11.256], [-1.528, 4.968, 12.967], [-4.691, 3.108, 12.97], [-1.58, 3.095, 12.985], [-4.622, 4.997, 13.05], [-3.016, 0.465, 14.016], [-3.176, 2.6, 14.184], [-0.029, 2.693, 14.206], [-5.577, 0.193, 15.94], [-2.404, 0.195, 15.973], [-5.463, 2.696, 17.488], [-2.382, 2.684, 17.723], [-3.95, 0.207, 18.746], [-0.836, 0.204, 18.762], [-0.831, 2.69, 20.535], [-3.951, 2.693, 20.547], [-2.39, 0.205, 21.55], [-5.5, 0.204, 21.66], [-2.389, 2.695, 23.373], [-5.494, 2.692, 23.467], [-0.838, 0.208, 24.463], [-3.943, 0.206, 24.46], [-3.949, 2.693, 26.288], [-0.835, 2.694, 26.292]]}, "structure_relaxed_in_r2scan": {"lattice_angstrom": [[0.0, 4.974, 0.0], [-6.212, 0.0, 0.0], [2.271, 2.414, 43.673]], "species": ["In", "Sc", "Sc", "In", "Sc", "Sc", "Al", "Al", "N", "N", "N", "N", "Al", "Al", "Al", "N", "N", "Al", "N", "N", "Al", "Al", "Al", "N", "Al", "N", "Al", "N", "Al", "N", "Al", "N", "Al", "N", "Al", "N", "Al", "N", "Al", "N", "Al", "N", "Al", "N", "Al", "N", "Al", "N", "Al", "N", "Al", "N", "Al", "N", "Al", "N", "Al", "N", "Al", "N", "Al", "N", "Al", "Al", "N", "N", "Al", "Al", "N", "N", "Al", "Al", "N", "N", "Al", "Al", "N", "N", "Al", "N", "N", "Al", "N", "Sc", "Sc", "In", "Sc", "Sc", "In", "Sc", "Sc", "Sc", "Sc", "In", "Sc", "Sc", "In", "Sc", "Sc", "Sc", "Sc"], "cartesian_positions_angstrom": [[-1.572, 2.776, -16.155], [-4.678, 2.773, -16.008], [-1.57, 0.295, -14.356], [-4.678, 0.289, -14.258], [-0.028, 2.78, -13.195], [-3.105, 2.78, -13.193], [-3.066, 5.017, -11.254], [-0.037, 5.016, -11.252], [-6.207, 3.116, -11.181], [-3.111, 3.116, -11.18], [-4.658, 0.616, -10.358], [-1.552, 0.624, -10.281], [-4.659, 2.511, -10.314], [-1.553, 2.513, -10.312], [-4.659, 4.989, -8.544], [-4.659, 3.091, -8.519], [-1.553, 3.092, -8.512], [-1.553, 4.986, -8.506], [-3.113, 0.604, -7.625], [-6.204, 0.604, -7.625], [-3.107, 2.503, -7.623], [-6.211, 2.503, -7.623], [0.002, 0.014, -5.832], [0.0, 3.089, -5.827], [-3.109, 0.014, -5.832], [-3.106, 3.089, -5.828], [-1.553, 2.501, -4.931], [-1.553, 0.602, -4.931], [-4.659, 2.501, -4.931], [-4.659, 0.602, -4.931], [-4.659, 0.014, -3.138], [-4.659, 3.089, -3.138], [-1.553, 0.014, -3.138], [-1.553, 3.089, -3.138], [0.0, 2.501, -2.242], [0.0, 0.602, -2.242], [-3.106, 2.501, -2.242], [-3.106, 0.602, -2.242], [-3.106, 0.014, -0.448], [-3.106, 3.089, -0.448], [0.0, 0.014, -0.448], [0.0, 3.089, -0.448], [-4.659, 2.501, 0.448], [-4.659, 0.602, 0.448], [-1.553, 2.501, 0.448], [-1.553, 0.602, 0.448], [-1.553, 0.014, 2.242], [-1.553, 3.089, 2.242], [-4.659, 0.014, 2.242], [-4.659, 3.089, 2.242], [-3.106, 2.501, 3.138], [-3.106, 0.602, 3.138], [0.0, 2.501, 3.138], [0.0, 0.602, 3.138], [0.0, 0.014, 4.931], [0.0, 3.089, 4.931], [-3.106, 0.014, 4.931], [-3.106, 3.089, 4.931], [-1.552, 2.501, 5.829], [-1.552, 0.602, 5.834], [-4.658, 2.501, 5.829], [-4.658, 0.602, 5.832], [-4.653, 4.988, 7.626], [-1.548, 4.988, 7.629], [-4.654, 3.089, 7.622], [-1.55, 3.089, 7.622], [-6.208, 2.502, 8.517], [-3.101, 2.501, 8.521], [-3.102, 0.602, 8.532], [-6.204, 0.603, 8.53], [-3.1, 4.983, 10.327], [-6.196, 4.986, 10.325], [0.003, 3.091, 10.306], [-3.1, 3.088, 10.313], [-4.66, 2.505, 11.206], [-1.545, 2.503, 11.216], [-1.54, 0.608, 11.217], [-4.646, 0.609, 11.243], [-1.507, 4.992, 13.003], [-4.692, 3.12, 12.966], [-1.56, 3.105, 12.989], [-4.651, 5.016, 13.062], [-3.031, 0.485, 13.997], [-3.164, 2.626, 14.171], [-0.011, 2.689, 14.226], [-5.812, 0.211, 15.992], [-2.765, 0.214, 16.063], [-5.512, 2.694, 17.461], [-2.481, 2.699, 17.821], [-4.091, 0.206, 18.98], [-0.94, 0.209, 18.825], [-0.86, 2.699, 20.552], [-4.019, 2.699, 20.649], [-2.44, 0.213, 21.677], [-5.572, 0.215, 21.85], [-2.41, 2.701, 23.489], [-5.523, 2.702, 23.638], [-0.878, 0.216, 24.698], [-3.96, 0.215, 24.683], [-3.951, 2.702, 26.466], [-0.86, 2.703, 26.458]]}}], "notes_on_the_results": {"notes": ["the search could add or remove atoms at the chemical potentials given, as if from a reservoir, and the interface energy includes what that gained; had the two crystals been their only source, with pure elements left over, the same cells would give 0.84 J/m², or less if those elements reacted in turn"]}, "run_times": ["structure search with the learned potential PET-MAD (101 atoms): 454 s on 16 vCPUs (AMD EPYC).", "r²SCAN relaxation in our DFT code (101 atoms): 243 s on 16 vCPUs (Intel Xeon).", "r²SCAN single point in our DFT code (101 atoms): 691 s on 16 vCPUs (Intel Xeon)."]}